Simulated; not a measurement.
{"series": "Sb through openings in monolayer 1H-NbS₂", "what_changes": "the opening", "about": "These values are gathered from the members' own records, and the series may have further members that aren't given here. A pair of members is compared in the methods that have both. The methods disagree on it if two put it in opposite orders, each by more than any stated margin, and it's otherwise too close to tell if one is within that margin. Signs are counted likewise. A percentage is null where the mean size is within the margin. Agreement between methods doesn't show that they're right.", "quantities": [{"quantity": "the barrier for one neutral atom to pass through, from where it lands on the upper face (0 where it falls into the opening; a low one can hide a deep trap, as it leaves out the energy to get away), in eV", "methods_and_checks": ["Plane-wave PAW DFT in our DFT code, on a neutral, free-standing sheet. r²SCAN+rVV10 (in TaS₂ and NbS₂, rev-vdW-DF2) relaxed the minima and paths, which the learned potential PET-MAD-S 1.6 proposed, and the other functionals are single points at its structures. The barriers are unchecked, as we found no measured one for a metal's passage through a known opening. Against related measurements, mostly on supported sheets or bulk crystals, r²SCAN+rVV10 missed two of our marks. Taking a top under the free atom's energy plus 0.3 eV as passable, it gave 4 of 5 reported outcomes (3 of them inferred with DFT's help), but not the only one that was blocked, Au at bilayer silica. For K on graphene it gave a binding 46% (0.46 eV) stronger, and a height just over 7% lower, than those on graphite, against marks of 25% and 7%. It met our marks on 6 bond lengths in graphene's holes (1.2% off on average; 4 are EXAFS fits of N-doped carbon powders) and on adatoms' sites and magnetism (5 of 6 right, but not Co's site). The search can miss a lower path or minimum. A second one, with other random starts and twice the effort, moved 5 of 58 random cases' barriers by over 0.1 eV: one down by 0.4 eV (53%), and four up by 8 to 14%. Another learned potential led DFT to a barrier over 0.1 eV lower in 2 of 27 (by 4 to 5%), and to such a deeper minimum in 1 of 28 (by 7% of its binding). Cells about twice as large moved 10 barriers by 0.05 eV on average (1.5% of their mean, but 45% of the smallest), and their binding energies by up to 7%, though the cases that depend most on the k-mesh weren't among them. In 4 cases VASP, on the same structures, differed by up to 0.02 eV in the barrier (at most 8%) and up to 0.13 eV in the binding energy (29% of that one)."], "members": [{"member": "no defect", "rev-vdW-DF2": 5.05, "r²SCAN+rVV10": 5.35, "RPBE": 5.27}, {"member": "one S vacancy in the upper face", "rev-vdW-DF2": 3.9, "r²SCAN+rVV10": 4.0, "RPBE": 4.1}, {"member": "two S vacancies, one in each face and as close as they can be", "rev-vdW-DF2": 1.25, "r²SCAN+rVV10": 1.11, "RPBE": 1.49}], "agreement": {"margin": 0.1, "all methods": {"on_each_member's_sign": {"agree": 3, "disagree": 0}, "on_each_pair's_order": {"agree": 3, "disagree": 0}}, "r²SCAN+rVV10 against rev-vdW-DF2": {"on_each_member's_sign": {"agree": 3, "disagree": 0}, "on_each_pair's_order": {"agree": 3, "disagree": 0}, "mean_difference": 0.0867, "mean_absolute_difference_as_percent_of_the_mean_size": 5.3, "mean_absolute_difference_in_changes_between_members_as_percent_of_their_mean_size": 11.6}, "RPBE against rev-vdW-DF2": {"on_each_member's_sign": {"agree": 3, "disagree": 0}, "on_each_pair's_order": {"agree": 3, "disagree": 0}, "mean_difference": 0.22, "mean_absolute_difference_as_percent_of_the_mean_size": 6.5, "mean_absolute_difference_in_changes_between_members_as_percent_of_their_mean_size": 1.1}}}, {"quantity": "the atom's binding energy in the deepest minimum that was found at the opening with the sheet's atoms in their places, from the free atom (positive where it binds), in eV", "methods_and_checks": ["Plane-wave PAW DFT in our DFT code, on a neutral, free-standing sheet. r²SCAN+rVV10 (in TaS₂ and NbS₂, rev-vdW-DF2) relaxed the minima and paths, which the learned potential PET-MAD-S 1.6 proposed, and the other functionals are single points at its structures. The barriers are unchecked, as we found no measured one for a metal's passage through a known opening. Against related measurements, mostly on supported sheets or bulk crystals, r²SCAN+rVV10 missed two of our marks. Taking a top under the free atom's energy plus 0.3 eV as passable, it gave 4 of 5 reported outcomes (3 of them inferred with DFT's help), but not the only one that was blocked, Au at bilayer silica. For K on graphene it gave a binding 46% (0.46 eV) stronger, and a height just over 7% lower, than those on graphite, against marks of 25% and 7%. It met our marks on 6 bond lengths in graphene's holes (1.2% off on average; 4 are EXAFS fits of N-doped carbon powders) and on adatoms' sites and magnetism (5 of 6 right, but not Co's site). The search can miss a lower path or minimum. A second one, with other random starts and twice the effort, moved 5 of 58 random cases' barriers by over 0.1 eV: one down by 0.4 eV (53%), and four up by 8 to 14%. Another learned potential led DFT to a barrier over 0.1 eV lower in 2 of 27 (by 4 to 5%), and to such a deeper minimum in 1 of 28 (by 7% of its binding). Cells about twice as large moved 10 barriers by 0.05 eV on average (1.5% of their mean, but 45% of the smallest), and their binding energies by up to 7%, though the cases that depend most on the k-mesh weren't among them. In 4 cases VASP, on the same structures, differed by up to 0.02 eV in the barrier (at most 8%) and up to 0.13 eV in the binding energy (29% of that one)."], "members": [{"member": "no defect", "rev-vdW-DF2": 2.94, "RPBE": 2.04}, {"member": "one S vacancy in the upper face", "rev-vdW-DF2": 2.96, "r²SCAN+rVV10": 2.73, "RPBE": 2.14}, {"member": "two S vacancies, one in each face and as close as they can be", "rev-vdW-DF2": 3.35, "r²SCAN+rVV10": 3.03, "RPBE": 2.39}]}]}